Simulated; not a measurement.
{"step": "Si• + H₂O → Si–OH + H", "site": "a dangling bond on Si, backed by one Ge, one O and one Si", "place": "0.7 Å into the Si₀.₅Ge₀.₅ from interface 2, strained Si₀.₅Ge₀.₅(001) under SiO₂", "stack": "SiO₂ on strained Si₀.₅Ge₀.₅(001)", "series": ["a molecule that passivates one dangling bond and frees an H atom (at H111, a dangling bond on Si, backed by one Ge, one O and one Si) in a stack of SiO₂ on strained Si₀.₅Ge₀.₅(001), by the molecule", "the step X• + H₂O → X–OH + H (X is the site's own atom), at the dangling bonds in a stack of SiO₂ on strained Si₀.₅Ge₀.₅(001)", "X• + H₂O → X–OH + H (X is the site's own atom), at the dangling bond that H111 leaves in a stack of SiO₂ on Si(001) (model 3), and in stacks of the same bonding, by the channel's share of Ge"], "model": "The clean cell has 208 atoms and is 10.9 × 10.9 Å in the plane. It repeats 18 Å of Si₀.₅Ge₀.₅ and 12 Å of amorphous SiO₂, with no vacuum. In the plane the Si₀.₅Ge₀.₅ has r²SCAN's lattice constant of Si (a = 5.444 Å). The alloy is ordered, but its atoms that bond to the film's anions are all Si, and so are those that bear H. Its band edges are those of a 16-atom cell, which in r²SCAN lay within 0.06 eV (about 10% of the gap) of the mean of six random 64-atom ones. The film is one small, fully bonded network of about 2.2 g/cm³, which stands in for the glass. The channel's atoms with one, two and three bonds to O number 2, 5 and 2 at interface 1, and 2, 5 and 0 at interface 2. The cell has the bonds of a model of SiO₂ on Si(001). That is one of 48 networks that were annealed by switching bonds under a model of springs, with six H atoms on chosen sorts of site. The learned potential PET-MAD relaxed the lowest, and r²SCAN chose among eight for a low energy, a clean gap, a small field in the channel and a usual density. The cell was aged until 47 anneals and pushes with PET-MAD proposed nothing that r²SCAN put 0.01 eV lower. r²SCAN then relaxed its atoms and its period. A real interface has many local structures, and this is only one. The disorder of so small a cell leaves a built-in field of about 0.5 V/nm in the film, in HSE06, which shifts its levels with depth.", "method": "Plane-wave PAW DFT in our DFT code, with waves that fade out about a cutoff of 510 eV and end at 561, the one k-point (¼, ¼, ¼) and 0.01 eV of Gaussian smearing. A model of springs sketched routes for this step, with its possible partners and the sides from which they meet. A learned potential followed those, and proposed 4 routes. The meta-GGA r²SCAN took a single point at each one's top, and relaxed the ends of each, with all atoms free in a fixed lattice. It ran a climbing-image nudged elastic band of five inner images on 2 of them, and the one with about the lowest top is given, with a preference for the named bonds and for low ends. That path's top came before one of its bonds broke, so it was run again for the part in which that breaks, which is the part given. The screened hybrid HSE06 then relaxed that route's ends and band again. The values in the double range-separated hybrid HISS and the long-range corrected hybrid LC-ωPBE are single points on HSE06's structures. The values in r²SCAN+rVV10 and the GGA RPBE are single points on r²SCAN's structures. The periodic images of each stage's fitted dipole are removed by this study's own model of layered dielectrics. Every functional's start, top and end were solved with a search for lower electronic states. This is one step at one site of one model, and another mechanism can be lower. The energies have no vibrations, tunnelling or temperature.", "known_errors": "Against 10 measured activation energies of H₂'s reaction with dangling bonds and of the H's loss, with zero-point terms, HSE06 was 0.35 eV off on average (16% of their size). That missed our marks, but beat predicting no change between like cases. The others' mean misses were: HISS 0.36 eV (17%), r²SCAN 0.39 eV (18%). At the Si and Ge of a channel, its barriers counted from H₂ in the gas were on average 0.33 eV too low (21%), and its energies to free an H atom 0.48 eV too high (18%). Some of the measured barriers count from H₂ dissolved in the oxide, which could move that first error by 0.1 eV (6%) either way. Those are all in Si, SiGe, SiC or SiO₂, and no other material's, passivant's or step's energy was checked. In 162 cases drawn at random, a wider search from another seed found a top over 0.1 eV lower in r²SCAN for 11, by up to 1.05 eV (65% of its barrier). In 124 cases, VASP's r²SCAN barrier on the same structures differed by 0.01 eV on average (0.9%). A site alone was relaxed once from the clean stack's structure, with no search for lower forms. ", "notes": ["In HSE06 the step between the relaxed ends differs from its name, as Si1–O209 is bonded at both ends.", "In HSE06 and r²SCAN the H that is given off ends bonded to Si12, and not as a free atom.", "In r²SCAN the step between the relaxed ends differs from its name, as O187–H210 also breaks and Si1–O209 is bonded at both ends.", "This is only the part of a route in which O209–H211 breaks, and its start is a well on that route. ", "The two paths differ in whether O187–H210 changes, so some of the functionals' spread may come from that.", "In HSE06, HISS, r²SCAN, r²SCAN+rVV10 and RPBE the start has an electron in the stack's own bands, or on atoms further from the site. Its energy then may depend on this thin cell, so no barrier or reaction energy uses it.", "In LC-ωPBE the start has spin or a change of bonds elsewhere in the stack. Its energy then depends on this thin cell, so no barrier or reaction energy uses it."], "conventions": "The reaction energy is the end's less the start's. Each is this route's own local minimum, with the reactants or the products side by side, and their lowest form can lie well under it. Atoms keep their numbers in the clean stack, but for added ones and the site's own H, which follow those, and z runs across the layers. Each near atom is given in one periodic image, so a bond may cross the cell's edge. An IAO charge is an atom's charge in our DFT code's intrinsic atomic orbitals.", "bonds_in_HSE06": {"broken": ["Si12–Ge20", "O209–H211"], "formed": ["Si12–H211"]}, "paths": {"HSE06": {"distance_along_it_angstrom": [0.0, 0.74, 1.47, 2.06, 2.7, 3.29, 3.84], "uncorrected_energy_eV": [0.0, 0.1, 0.28, 0.64, 0.12, -0.08, -0.13], "lengths_angstrom": {"Si12–Ge20": [2.43, 2.44, 2.45, 2.61, 2.71, 2.83, 2.92], "Si12–H211": [3.64, 3.19, 2.62, 1.92, 1.53, 1.52, 1.53], "O209–H211": [1.0, 0.98, 0.97, 1.26, 2.02, 2.45, 2.66]}}, "r²SCAN": {"distance_along_it_angstrom": [0.0, 0.63, 1.44, 2.01, 2.62, 3.3, 3.8], "uncorrected_energy_eV": [0.0, 0.07, 0.27, 0.53, -0.02, -0.27, -0.31], "lengths_angstrom": {"Si12–Ge20": [2.44, 2.45, 2.46, 2.62, 2.72, 2.82, 2.88], "Si12–H211": [3.65, 3.29, 2.64, 1.95, 1.54, 1.53, 1.53], "O187–H210": [1.35, 1.31, 1.32, 1.48, 1.54, 1.6, 1.67], "O209–H211": [1.0, 0.98, 0.98, 1.97, 2.48, 2.65]}}}, "hydrogen's_vibrations_in_r²SCAN": {"moving_atoms_with_all_others_held": ["H210", "H211"], "harmonic_modes_per_cm": {"start": [737, 1031, 1132, 1530, 2164, 2942], "top": ["1105i", 741, 871, 965, 1347, 2914], "end": [484, 585, 653, 1038, 1921, 3477]}, "zero_point_energy_to_add_eV": {"barrier": {"H": -0.167, "D": -0.118}, "reverse_barrier": {"H": -0.082, "D": -0.058}, "reaction_energy": {"H": -0.085, "D": -0.06}}}, "electrons_in_HSE06": {"gap of Si₀.₅Ge₀.₅, eV": 0.74, "start": {"iao_charges": {"O209": -0.68, "H210": 0.39, "H211": 0.4, "Si1": 0.97}, "hirshfeld_spins": {"Si8": 0.04, "Si16": 0.03, "Si7": 0.03, "Si30": 0.03}}, "top": {"iao_charges": {"O209": -0.71, "H210": 0.38, "H211": 0.18, "Si1": 1.02}, "hirshfeld_spins": {"Si12": 0.14, "H211": 0.14, "Ge20": 0.11, "O209": 0.11}, "localised orbitals over the valence edge of Si₀.₅Ge₀.₅": [{"eV": 0.16, "spin": "up", "filling": 1.0, "largest_shares": {"H211": 0.18, "Ge20": 0.13, "Si12": 0.08, "O209": 0.07}}]}, "end": {"iao_charges": {"O209": -0.84, "H210": 0.38, "H211": -0.1, "Si1": 1.1}, "hirshfeld_spins": {"Ge20": 0.33, "Si12": 0.08, "H211": 0.07}, "localised orbitals over the valence edge of Si₀.₅Ge₀.₅": [{"eV": 0.16, "spin": "down", "filling": 0.0, "largest_shares": {"Ge20": 0.28, "H211": 0.07, "Si12": 0.07, "Ge15": 0.05}}]}}, "ends_in_HSE06": {"start": [{"atom": "O209", "bonds_angstrom": {"H211": 0.995, "H210": 1.038, "Si1": 1.748}, "bond_angles_degrees": [114.2, 114.4, 119.5]}, {"atom": "H210", "bonds_angstrom": {"O209": 1.038, "O187": 1.352}, "bond_angles_degrees": [174.1]}, {"atom": "H211", "bonds_angstrom": {"O209": 0.995}}, {"atom": "Si1", "bonds_angstrom": {"O154": 1.618, "O209": 1.748, "Si10": 2.326, "Ge9": 2.346}, "bond_angles_degrees": [93.5, 97.3, 107.9, 112.2, 121.0, 124.5]}], "end": [{"atom": "O209", "bonds_angstrom": {"H210": 0.968, "Si1": 1.617}, "bond_angles_degrees": [115.6]}, {"atom": "H210", "bonds_angstrom": {"O209": 0.968}}, {"atom": "H211", "bonds_angstrom": {"Si12": 1.526}}, {"atom": "Si1", "bonds_angstrom": {"O209": 1.617, "O154": 1.63, "Si10": 2.351, "Ge9": 2.365}, "bond_angles_degrees": [99.1, 107.1, 107.6, 108.5, 114.4, 120.2]}]}, "near_atoms_in_HSE06_angstrom": {"start": {"H211": [-1.03, -0.89], "O209": [-1.31, -0.86], "H210": [0.62, -0.96], "Si12": [0.91, 1.65, 1.25], "Si1": [-0.74, -2.58, 0.28], "O187": [1.93, -0.71, -1.13], "Si2": [2.53, 0.43, 0.01], "O156": [-2.27, 0.5, -0.93], "Ge9": [-1.91, -1.15, 1.72], "Si17": [-0.35, 0.32, 2.77], "O207": [-0.75, 0.79, -2.97], "Si139": [-1.79, 1.6, -2.03], "Si3": [-0.17, 3.36, -0.01], "O160": [2.81, -1.34], "Si6": [-3.35, 0.03, 0.28], "O178": [0.81, -1.26, -3.43], "O154": [-1.44, -3.59], "Si133": [2.24, -1.06, -2.72], "Si142": [-0.33, -4.06], "Si10": [-3.75, 1.38], "Ge20": [2.3, 3.02, 2.69], "O181": [3.0, 0.26, -3.25], "O184": [-4.38, -1.06, -0.39], "O189": [-2.93, -2.73, -2.79], "O202": [3.03, -2.44, -2.89], "Si129": [-2.29, -4.05, -2.08]}, "top, those over 0.1 Å from the start": {"H211": [0.0, 0.0, 0.0], "O209": [-0.12, -0.59], "H210": [0.81, -1.17, -0.93], "Si12": [0.78, 1.44, 1.0], "Si1": [-0.69, -2.47, 0.26], "O187": [2.23, -0.84, -1.16], "Si2": [2.64, 0.39, -0.05], "O156": [-2.51, 0.68], "O160": [-1.04, 2.88, -1.42], "O154": [-1.32, -3.41, -0.9], "Si133": [2.36, -1.09, -2.77], "Ge20": [2.21, 2.94, 2.6], "O202": [3.11, -2.49, -3.03]}, "end, those over 0.1 Å from the start": {"H211": [-0.18, 0.59, -0.04], "O209": [-0.24, -1.78, -1.23], "H210": [0.53, -1.2, -1.12], "Si12": [0.7, 1.4, 0.91], "Si1": [-0.69, -2.6, 0.09], "O187": [-0.75, -1.19], "Si2": [2.6, 0.39, -0.08], "O156": [-2.56, 0.74, -1.02], "Ge9": [-1.79, -1.1, 1.55], "O207": [-0.69, 0.74, -2.89], "O160": [-1.01, 2.89, -1.44], "O178": [0.97, -1.2, -3.57], "O154": [-1.67, -3.7, -0.62], "Si133": [2.36, -1.06, -2.78], "O181": [3.19, 0.23, -3.28], "O202": [3.11, -2.48, -2.97]}}, "other_routes_in_r²SCAN": ["It came to the given one's energies again."], "run_times": ["r²SCAN relaxation in our DFT code (208 atoms): 57 s on 16 vCPUs (AMD EPYC).", "r²SCAN single point with a search for lower states in our DFT code, 2 runs (207 to 208 atoms): 113 to 144 s each on 16 vCPUs (AMD EPYC).", "sketches of the reaction's routes from a model of springs: 4 s on 2 vCPUs (AMD EPYC).", "searches for saddles and their ends with a learned potential, and not DFT (210 atoms): 128 s on one shared H100.", "r²SCAN single point in our DFT code, 4 runs (210 atoms): 67 to 176 s each on 16 vCPUs (AMD EPYC 9755, AMD EPYC 9R45, Intel Xeon 6975P-C).", "r²SCAN relaxation of a reaction's end in our DFT code, 11 runs (207 to 210 atoms): 133 to 1,110 s each on 16 vCPUs (AMD EPYC, Intel Xeon).", "r²SCAN elastic band in our DFT code, 3 runs (210 atoms): 1,256 to 2,232 s each on 32 vCPUs (AMD EPYC, Intel Xeon).", "r²SCAN single point with a search for lower states in our DFT code, 3 runs (210 atoms): 13 to 16 s each on one H100.", "HSE06 relaxation in our DFT code (208 atoms): 292 s on 16 vCPUs (AMD EPYC).", "HSE06 single point with a search for lower states in our DFT code, 2 runs (207 to 208 atoms): 31 to 32 s each on one H200.", "HSE06 relaxation of a reaction's end in our DFT code, 2 runs (210 atoms): 18 to 21 s each on one H100.", "HSE06 elastic band in our DFT code (210 atoms): 203 s on one H100.", "HSE06 single point with a search for lower states in our DFT code, 3 runs (210 atoms): 37 to 50 s each on one H100.", "HSE06 relaxation of a reaction's end in our DFT code (207 atoms): 24 s on one H200.", "HISS single point with a search for lower states in our DFT code, 4 runs (208 to 210 atoms): 47 to 64 s each on one H100.", "HISS single point with a search for lower states in our DFT code (207 atoms): 46 s on one H200.", "RPBE single point with a search for lower states in our DFT code, 3 runs (210 atoms): 12 to 13 s each on one H100.", "RPBE single point with a search for lower states in our DFT code, 2 runs (207 to 208 atoms): 84 to 274 s each on 16 vCPUs (AMD EPYC, Intel Xeon).", "r²SCAN+rVV10 single point with a search for lower states in our DFT code, 3 runs (210 atoms): 13 to 17 s each on one H100.", "r²SCAN+rVV10 single point with a search for lower states in our DFT code, 2 runs (207 to 208 atoms): 103 to 169 s each on 16 vCPUs (AMD EPYC).", "LC-ωPBE single point with a search for lower states in our DFT code, 3 runs (210 atoms): 79 to 114 s each on one H100.", "LC-ωPBE single point with a search for lower states in our DFT code, 2 runs (207 to 208 atoms): 62 to 81 s each on one H200.", "r²SCAN displacements of hydrogen in our DFT code, 3 runs (210 atoms): 604 to 1,246 s each on 16 vCPUs (AMD EPYC, Intel Xeon)."]}